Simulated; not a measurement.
{"formula": "Ba5La3S8", "space_group": "R-3m", "property": "orbital make-up of the electronic states", "method": {"name": "r²SCAN+rVV10, with Löwdin's projections of the states", "program": "our DFT code", "known_error": "In our tests on 61 crystals, our DFT code and VASP agreed within 0.05 eV on a centre and 1 point on a share nine times in ten, but another choice of orbitals often changes a share by 10 to 60% of itself, and typically moves a centre by 0.1 eV, or by 0.3 for an early metal's d and 0.7 for a metal's p."}, "notes": ["Our DFT code projects the states on free atoms' orbitals, made orthogonal by Löwdin's method, and our own script averages over energy, so counts and shares are approximate.", "A shell's centre is the mean energy of the middle 80% of its filled states, over all its element's atoms, and its marks are the means around their 10% and 90% points. Its count includes its share of the bonds, so a formally empty shell has one too.", "Energies are from the Fermi level, and states are counted down to −12 eV, or −17 for Ba 5p, La 5d and S 3p. A shell may have gaps between its marks, so its centre is a mean and needn't be a level. Weight in a distant band can pull a mark far out, and the centre too.", "Densities of states are of both spins, and are converged to about 5%, except beside narrow peaks and in dips. Those at the Fermi level are averaged over about 0.1 eV, so beside a steep edge they take in its tail.", "The rest of the states lies in shells that aren't named, such as most elements' outer s, or in no orbital, as between the atoms. Most metals' empty p shells aren't projected on, so their neighbours' counts and shares take in part of that weight.", "The empty d shell of Ba is projected on for the shares, and not for the counts.", "The d shells of Ba and La are wide enough to take in part of the neighbours' states, so their weight in the filled states and at the Fermi level can be too high.", "The f shell of La is empty in the free atom, so its count is mixed in from other states, and its weight in the filled states and at the Fermi level depends much on the projection.", "These states are calculated without spin–orbit coupling, which would split Ba 5p."], "values": {"filled_shells": {"Ba 5p": {"electrons_per_atom": 6.0, "centre_eV": -14.17, "lower_mark_eV": -15.0, "upper_mark_eV": -12.8}, "La 5d": {"electrons_per_atom": 2.0, "centre_eV": null, "lower_mark_eV": null, "upper_mark_eV": -0.3}, "La 4f": {"electrons_per_atom": 0.2, "centre_eV": -3.22, "lower_mark_eV": -4.4, "upper_mark_eV": -0.2}, "S 3p": {"electrons_per_atom": 5.1, "centre_eV": -4.07, "lower_mark_eV": -4.9, "upper_mark_eV": -3.5}}, "states_at_the_fermi_level_per_eV_per_atom": 0.36, "mean_states_per_eV_per_atom_in_ranges_from_the_fermi_level": {"−1.5 to 0 eV": 0.13, "−0.3 to 0 eV": 0.29, "0 to 0.3 eV": 0.41, "0 to 1.5 eV": 1.27}, "shares_at_the_fermi_level_percent": {"Ba 5d": 42, "La 5d": 41, "La 4f": 6, "S 3p": 6, "the rest": 5}, "states_at_the_fermi_level_per_eV_per_atom_of_its_element": {"Ba 5d": 0.49, "La 5d": 0.79, "La 4f": 0.12, "S 3p": 0.042}}, "structure": {"cell": {"a": 8.675, "c": 21.542}, "sites": [["Ba", "3a", 0, 0, 0], ["Ba", "3b", 0, 0, 0.5], ["Ba", "9d", 0.5, 0, 0.5], ["La", "9e", 0.5, 0, 0], ["S", "6c", 0, 0, 0.258], ["S", "18h", 0.1603, 0.8397, 0.5896]], "relaxed_in": "r²SCAN+rVV10", "starting_structure": "a calculated one from the Alexandria database"}, "ground_state": {"method": "r²SCAN+rVV10", "program": "our DFT code", "energy_above_hull_meV_per_atom": 33, "magnetic_order": "none"}, "notes_on_the_results": {"notes": ["Part of La 5d lies far down, among the s bands, which pull its lower mark down to −11.7 eV, and can pull its centre too, which comes out at −4.03 eV, so neither is given as a value.", "Within 1.5 eV of the Fermi level the density of states, per eV and atom and averaged over about 0.1 eV, is highest (5.86) at the upper end of that range. Unaveraged, it is under 0.002, as in a gap or a very light band, from about −3.08 to −0.98 eV."]}, "run_times": {"this_property": ["Our DFT code, r²SCAN+rVV10 single point with density of states, 2 runs (16 atoms, 5×5×5 k-mesh, 10×10×10 k-mesh for the density of states): 38 to 42 s each on 16 vCPUs (AMD EPYC).", "Of these, the runs added for the analysis of the shells (methods run: r²SCAN+rVV10) used 10 vCPU-minutes.", "Of these, the runs added for the analysis of the Fermi level (methods run: r²SCAN+rVV10) used 11 vCPU-minutes.", "A calculation may also rest on runs that weren't added for it."]}}